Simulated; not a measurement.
{"formula": "LaTiIr2Al", "space_group": "I-4m2", "property": "plasma frequency and Fermi velocity", "method": {"name": "r²SCAN", "program": "The DFT code and BoltzTraP2 26.3.1", "known_error": "In our tests on 28 metals, its plasma frequencies missed the measured ones by 13% in the median and were mostly too high, most of all in the magnets Fe and FeSn, at 1.7 and 2.6 times the measured."}, "notes": ["BoltzTraP2 interpolated the bands from 187 irreducible k-points. The sums over the Fermi surface are at 300 K, without spin–orbit coupling. The plasma frequency is Drude's, unscreened. All electrons are taken to have one mean free path λ, which isn't calculated. Correlations that make electrons heavier are left out."], "values": {"plasma_frequency_eV": 3.48, "rms_fermi_velocity_1e5_m_per_s": 3.58, "resistivity_times_mean_free_path_1e-16_ohm_m2": 15.4, "lowest_plasma_frequency_eV": 2.75, "highest_plasma_frequency_eV": 3.79, "resistivity_times_mean_free_path_along_best_axis_1e-16_ohm_m2": 13.0, "resistivity_times_mean_free_path_along_worst_axis_1e-16_ohm_m2": 24.3}, "structure": {"cell": {"a": 4.105, "c": 11.498}, "sites": [["La", "2a", 0, 0, 0], ["Ti", "2c", 0, 0.5, 0.25], ["Ir", "4e", 0, 0, 0.382], ["Al", "2d", 0, 0.5, 0.75]], "relaxed_in": "r²SCAN", "starting_structure": "a calculated one from the Alexandria database"}, "ground_state": {"method": "r²SCAN", "program": "dft", "energy_above_hull_meV_per_atom": 0, "magnetic_order": "none"}, "notes_on_the_results": {"notes": ["The plasma frequency is 3.79 eV in the ab plane and 2.75 along c, with a root mean square of 3.48. On their own k-mesh, these sums have 0.70 states per eV and atom at the Fermi level.", "The resistivity times λ is 13.0 × 10⁻¹⁶ Ω m² in the ab plane and 24.3 along c, with a harmonic mean of 15.4."]}, "run_times": {"this_property": ["r²SCAN single point with band energies, 3 runs (5 atoms, 512 k-points): from 10 s (bands at 87 k-points) to 27 s (bands at 320 k-points) on 4 vCPUs (AMD EPYC), summing to 56 s.", "BoltzTraP2, band interpolation and Boltzmann transport, 2 runs (5 atoms, 4 bands): 3 s (87 irreducible k-points) and 3 s (187 irreducible k-points) on 4 vCPUs (Intel Xeon).", "Together these used 4.1 vCPU-minutes."]}}